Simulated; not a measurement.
{"formula": "Sr2Au3Al", "space_group": "Pmm2", "property": "electric field gradients and quadrupole couplings", "method": {"name": "r²SCAN", "program": "dft", "known_error": "These runs use's own PAW data, which differ from the ground state's."}, "notes": ["The gradients are for atoms at rest. Vzz is the tensor's principal value of largest size. A coupling is the size of eQVzz/h, for the isotope's tabulated quadrupole moment Q (Stone, IAEA, INDC(NDS)-0833, 2021). A site's number counts its element's sites in the structure's order.", "Spin–orbit coupling is left out, which can move the gradients at and beside Au. In our tests it moved some heavy elements' by next to nothing, and Bi's in Bi₂Se₃ by over half."], "caution": "Some of these results are doubtful; see the notes after them.", "values": {"sites": {"Sr1": {"Vzz_1e21_V_per_m2": -2.44, "asymmetry": 0.66, "isotope": "87Sr", "quadrupole_coupling_size_MHz": 18.0, "highest_NQR_line_MHz": 2.89}, "Sr2": {"Vzz_1e21_V_per_m2": -3.19, "asymmetry": 0.21, "isotope": "87Sr", "quadrupole_coupling_size_MHz": 23.5, "highest_NQR_line_MHz": 3.91}, "Au1": {"Vzz_1e21_V_per_m2": 32.0, "asymmetry": 0.05, "Vzz_axis": "along a", "isotope": "197Au", "quadrupole_coupling_size_MHz": 424, "highest_NQR_line_MHz": 212}, "Au2": {"Vzz_1e21_V_per_m2": 30.8, "asymmetry": 0.44, "Vzz_axis": "along a", "isotope": "197Au", "quadrupole_coupling_size_MHz": 407, "highest_NQR_line_MHz": 210}, "Au3": {"Vzz_1e21_V_per_m2": 30.7, "asymmetry": 0.81, "Vzz_axis": "along a", "isotope": "197Au", "quadrupole_coupling_size_MHz": 405, "highest_NQR_line_MHz": 224}, "Al": {"Vzz_1e21_V_per_m2": 3.98, "asymmetry": 0.19, "isotope": "27Al", "quadrupole_coupling_size_MHz": 14.1, "highest_NQR_line_MHz": 4.21}}}, "structure": {"cell": {"a": 4.129, "b": 4.564, "c": 8.134}, "sites": [["Sr", "1a", 0, 0, 0], ["Sr", "1b", 0, 0.5, 0.4686], ["Au", "1c", 0.5, 0, 0.3251], ["Au", "1c", 0.5, 0, 0.6708], ["Au", "1d", 0.5, 0.5, 0.1208], ["Al", "1d", 0.5, 0.5, 0.8081]], "relaxed_in": "r²SCAN", "starting_structure": "a calculated one from the Alexandria database"}, "ground_state": {"method": "r²SCAN", "program": "dft", "energy_above_hull_meV_per_atom": 46, "magnetic_order": "none"}, "notes_on_the_results": {"notes": ["By Löwdin's projections in the DFT code, Au1's d orbitals hold 9.72 electrons, and dxy + dx²−y² − (dxz + dyz)/2 − dz² is −0.01, with z along the axis of Vzz; Au2's d orbitals hold 9.66 electrons, and dxy + dx²−y² − (dxz + dyz)/2 − dz² is −0.07, with z along the axis of Vzz; Au3's d orbitals hold 9.68 electrons, and dxy + dx²−y² − (dxz + dyz)/2 − dz² is −0.03, with z along the axis of Vzz. These counts move charge from anions to cations, so they compare only between sites with like neighbours, and to about 0.03 electron. A positive imbalance makes Vzz more positive, but uneven p orbitals, which aren't counted, often outweigh it.", "The gradient at Au1, Au2 and Au3 is less sure than the known error says. Those of linear gold(I) were 11 to 38% too small, and those of square-planar gold(III) up to 1.9 mm/s off, most of all where the measured one is near zero.", "At Sr1, Sr2 and Al, a coarser mesh of k-points may change the gradient by up to a quarter, or by 0.04 × 10²¹ V/m² where it is small.", "Where the asymmetry is near 1, Vzz's sign and axis say little."]}, "run_times": {"this_property": ["r²SCAN single point with electric field gradients (6 atoms, 2,548 k-points): 3.0 min on 4 vCPUs (Intel Xeon).", "r²SCAN single point with electric field gradients on a coarser k-mesh as a check (6 atoms, 1,274 k-points): 1.9 min on 4 vCPUs (Intel Xeon).", "r²SCAN single point (6 atoms, 576 k-points): 31 s on 4 vCPUs (AMD EPYC).", "Together these used 22 vCPU-minutes."]}}